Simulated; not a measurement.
{"formula": "K2NaTlF6", "space_group": "Fm-3m", "property": "surface energy and band edges", "of": {"face": "(2 1 0)", "terminations": ["F (out of NaTlF4), with K2F (out of K2F2) at 0.96 Å and NaTlF4 at 1.92 Å beneath it as cut", "F (out of K2F2), with NaTlF3 (out of NaTlF4) at 0.97 Å and K2F2 at 1.93 Å beneath it as cut"]}, "method": {"name": "r²SCAN on a slab", "program": "dft"}, "notes": ["The cut isn't flat, but goes round some atoms.", "The cut breaks 23.7 K–F (3.07 Å), 5.9 Na–F (2.20 Å) and 1.2 Tl–F (2.15 Å) bonds per nm², for the two new faces together.", "The slab's two sides differ, so its energy and stress are their means, and any pair of numbers is in the order of the terminations.", "The slab is bare and stoichiometric. A learned potential (PET-OMat) chose its cut and starting positions, from which r²SCAN relaxed it, with its middle held.", "The values leave out spin–orbit coupling.", "The remaining notes are on the crystal's structure and ground state.", "A real form can lie above another if it is made at high pressure or temperature. DFT can also misrank two forms, as r²SCAN puts rutile above anatase, and hcp Co above bcc.", "The gap of a halide in r²SCAN is typically 25 to 35% too narrow, by our tests."], "caution": "Some of these results are doubtful; see the notes after them.", "structure": {"cell": {"a": 8.694}, "sites": [["K", "8c", 0.25, 0.25, 0.25], ["Na", "4a", 0, 0, 0], ["Tl", "4b", 0.5, 0.5, 0.5], ["F", "24e", 0.2525, 0, 0]], "relaxed_in": "r²SCAN", "starting_structure": "a calculated one from the Materials Project", "slab": {"atoms": 90, "thickness_A": 17.5, "surface_cell": {"a": 8.69, "b": 10.65, "gamma": 114.1}}}, "values": {"mean_surface_energy_J_per_m2": null, "ionisation_energy_eV": null, "electron_affinity_eV": null}, "ground_state": {"method": "r²SCAN", "program": "dft", "energy_above_hull_meV_per_atom": 21, "magnetic_order": "none"}, "notes_on_the_results": {"notes": ["More than 3.5 Å below the face, neighbouring atoms move 0.8 Å against each other as the slab relaxes, so it may no longer be a piece of this crystal. So its figures are unreliable, and none is given as a value.", "The remaining notes are on the crystal's structure and ground state.", "Another structure of this formula, one from Alexandria in space group P2_1/c, lies 21 meV per atom below the crystal."], "on_the_method": {"known_error": "None applies, since it gives no value."}}, "run_times": {"this_property": ["The learned potential PET-OMat, first guess at the structure, which DFT may not use (10 atoms): 9 s on 4 vCPUs (AMD EPYC).", "The learned potential PET-OMat, screening and relaxations of candidate slabs, 4 runs (at most 128 atoms): from 2.2 min (1 face) to 7.6 min (8 faces) on 16 vCPUs (AMD EPYC), summing to 17 min.", "r²SCAN single point, 7 runs (cell with vacuum): from 15 s (50 atoms, 16 k-points) to 2.1 min (90 atoms, 9 k-points) on 16 vCPUs, summing to 5.6 min.", "r²SCAN single point, 6 runs: from 6 s (10 atoms, 96 k-points) to 24 s (30 atoms, 16 k-points, cell with vacuum) on 4 vCPUs (AMD EPYC), summing to 76 s.", "r²SCAN relaxation in a fixed cell, 7 runs (cell with vacuum): from 15 s (30 atoms, 9 k-points, 5 steps) to 2.2 min (90 atoms, 4 k-points, 11 steps) on 16 vCPUs (Intel Xeon), summing to 6.0 min.", "r²SCAN single point with band energies, 3 runs (cell with vacuum): from 39 s (50 atoms, 16 k-points, bands at 16 k-points) to 2.1 min (90 atoms, 9 k-points, bands at 15 k-points) on 16 vCPUs (Intel Xeon), summing to 4.0 min.", "r²SCAN single point with band energies, 2 runs (10 atoms, bands at 1 k-point): 4 s (3×3×3 k-mesh) and 4 s (4×4×4 k-mesh) on 4 vCPUs (AMD EPYC).", "HSE06 single point (10 atoms, 3×3×3 k-mesh): 7 s on 16 vCPUs (AMD EPYC).", "HSE06 single point (30 atoms, 4 k-points, cell with vacuum): 27 s on 16 vCPUs (Intel Xeon).", "Together these used 9.0 vCPU-hours.", "These runs were for 4 cuts of its faces together."]}}